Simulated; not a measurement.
{"formula": "ZrO2", "space_group": "Pca2_1", "property": "a dopant's or impurity's charge states, levels and formation energy", "of": {"defect": "Pt on Zr's site"}, "series": ["Guests on Zr's site in ZrO2 (Pca2_1)", "Pt on Zr's site in different crystals"], "results": {"r²SCAN": {"method": {"name": "r²SCAN supercell at one k-point, searched from several starting structures in PBEsol, with more supplied afterwards, corrected for its size, and set against HSE06's band edges, with the energies of the states that are stable or nearly so from a larger supercell of 192 atoms", "program": "VASP 6.6.1 for the supercells and the alignment of the band edges, and our DFT code for the host's permittivities, gap in HSE06 and competing phases, with our own scripts for the search, the relaxations and the size correction", "known_error": "As it's run here, against 33 measured levels of 4d and 5d metals on a site (21 in Si or Ge), this method was 0.18 eV off on average, or 14% of the gap (35% at worst), and mostly too high, where guessing mid-gap is 26% off. Any that it didn't find in the gap (5) count as at its edge. That passed our mark. The tests of the method as it's run here weren't blind: the calculation, and our rules for which values count, were refined after results on those cases had been seen, though nothing was fitted to them. Formation energies were checked only for 8 interstitial 3d metals in Si, and were 0.43 eV (16%) from measured ones on average, and mostly too low.", "formation_energies": "They are VASP's, all lowered by 0.14 eV, which is our DFT code's difference from it on single points at a charge of 0, each with its own elements. That is because VASP's PAW files here are lighter. At a charge of +3 the shifted energy still lies about 0.11 eV above our DFT code's."}, "values": {"host_band_gap_in_HSE06_eV": 5.5, "stable_charges": [3, 1, 0, -1, -2, -4], "further_charges_may_be_stable": true, "transition_levels": [{"charges": "+3/+1", "above_valence_band_eV": 0.68, "below_conduction_band_eV": 4.82}, {"charges": "+1/0", "above_valence_band_eV": 1.22, "below_conduction_band_eV": 4.27}, {"charges": "0/-1", "above_valence_band_eV": 2.85, "below_conduction_band_eV": 2.65}, {"charges": "-1/-2", "above_valence_band_eV": 3.04, "below_conduction_band_eV": 2.45}, {"charges": "-2/-4", "above_valence_band_eV": 3.91, "below_conduction_band_eV": 1.59}], "formation_energy_with_fermi_level_at_valence_band_top_eV": {"+3": -1.07, "+2": -0.38, "+1": 0.28, "0": 1.5, "-1": 4.35, "-2": 7.4, "-3": 11.86, "-4": 15.21}, "formation_energy_with_fermi_level_in_mid_gap_eV": 1.5, "growth_for_these_energies": {"favours_the_defect": "most", "chemical_potentials_from_elements_at_0_K_eV": {"Pt": 0.0, "Zr": -8.99}, "in_equilibrium_with": ["O₂ gas at 1000 K and 1 bar", "elemental Pt"]}, "unpaired_electrons": {"+3": 1, "+1": 1, "0": 0, "-1": 1, "-2": 0, "-4": 0}, "capture_of_a_carrier": {"charge_before": -1, "captures": "hole", "zero_phonon_line_eV": 2.85, "relaxation_energy_eV": 1.35, "mean_phonon_energy_meV": 43, "huang_rhys_factor": 31.1, "classical_barrier_to_nonradiative_capture_eV": 0.42, "emission_peak_if_radiative_eV": 1.5, "emission_width_at_300_K_eV": 0.69}}, "bader_charges": {"method": "Bader's partition of r²SCAN's density in our DFT code, on VASP's structures and spins, in units of e. They are usually much smaller than formal charges.", "by_the_cell's_charge": {"+3": {"guest": 1.84, "atom_that_it_replaces": 2.69, "nearest_neighbours": [{"element": "O", "count": 6, "mean_charge": -1.03, "in_the_perfect_crystal": -1.35}]}, "+1": {"guest": 1.79, "atom_that_it_replaces": 2.69, "nearest_neighbours": [{"element": "O", "count": 6, "mean_charge": -1.12, "in_the_perfect_crystal": -1.35}]}, "0": {"guest": 1.62, "atom_that_it_replaces": 2.69, "nearest_neighbours": [{"element": "O", "count": 6, "mean_charge": -1.19, "in_the_perfect_crystal": -1.35}]}, "−1": {"guest": 1.31, "atom_that_it_replaces": 2.69, "nearest_neighbours": [{"element": "O", "count": 5, "mean_charge": -1.21, "in_the_perfect_crystal": -1.35}]}, "−2": {"guest": 0.89, "atom_that_it_replaces": 2.69, "nearest_neighbours": [{"element": "O", "count": 4, "mean_charge": -1.22, "in_the_perfect_crystal": -1.35}]}, "−4": {"guest": 0.05, "atom_that_it_replaces": 2.69, "nearest_neighbours": [{"element": "O", "count": 3, "mean_charge": -1.23, "in_the_perfect_crystal": -1.34}]}}}, "second_code": {"method": "Our DFT code repeated the stable states in r²SCAN as single points on VASP's structures and spins, with its own PAW files and its own energies of the elements. It then searched each for a lower electronic state, with the spin free and the atoms held. The structures, the band edges, any change in a larger supercell and any hydrogen-like estimate are taken from the first calculation, so those aren't checked.", "levels_above_valence_band": {"(+3/+1)": {"VASP_eV": 0.68, "dft_eV": 0.71, "difference_as_percent_of_the_gap": 0.6}, "(+1/0)": {"VASP_eV": 1.22, "dft_eV": 1.26, "difference_as_percent_of_the_gap": 0.7}, "(0/−1)": {"VASP_eV": 2.85, "dft_eV": 2.89, "difference_as_percent_of_the_gap": 0.7}, "(−1/−2)": {"VASP_eV": 3.04, "dft_eV": 3.02, "difference_as_percent_of_the_gap": -0.4}, "(−2/−4)": {"VASP_eV": 3.91, "dft_eV": 3.92, "difference_as_percent_of_the_gap": 0.2}}, "formation_energy_from_the_elements_in_mid_gap": {"VASP_eV": 10.64, "dft_eV": 10.5, "difference_as_percent": -1.3}, "search_by_charge": {"+3": "It found no state more than 0.05 eV lower.", "+1": "It found no state more than 0.05 eV lower.", "0": "It found no state more than 0.05 eV lower.", "−1": "It found no state more than 0.05 eV lower.", "−2": "It found no state more than 0.05 eV lower.", "−4": "It found no state more than 0.05 eV lower."}}, "g0w0": {"method": "Our DFT code ran G₀W₀ from r²SCAN, without spin–orbit coupling, on the host's own cell, with a k-mesh of 3×3×3, and on the defect's closed shells, with the supercell's 96 sites and one k-point. A closed shell's quasiparticle gives the level with the atoms held, and our own code corrects that for the cell's size, taking its charge as a point. VASP's energy of the relaxation that follows is added where an electron leaves, and subtracted where one arrives. A level that takes several electrons at once is the mean of its steps. These levels weren't converged in the cell's size or checked against measurements, and a d or f level can depend strongly on the functional from which G₀W₀ starts.", "host's_gap_eV": 5.74, "levels": {"(+1/0)": {"r²SCAN's_level_as_percent_of_HSE06's_gap": 22, "G₀W₀'s_level_above_its_valence_band_eV": 1.0, "as_percent_of_its_gap": 17, "steps": [{"from_charge": 0, "to_charge": 1, "G₀W₀'s_level_with_the_atoms_held_eV": 0.36, "r²SCAN's_relaxation_energy_eV": 0.65, "change_in_a_larger_supercell_eV": -0.01}]}, "(0/−1)": {"r²SCAN's_level_as_percent_of_HSE06's_gap": 52, "G₀W₀'s_level_above_its_valence_band_eV": 2.82, "as_percent_of_its_gap": 49, "steps": [{"from_charge": 0, "to_charge": -1, "G₀W₀'s_level_with_the_atoms_held_eV": 4.43, "r²SCAN's_relaxation_energy_eV": 1.6, "change_in_a_larger_supercell_eV": -0.01}]}, "(−1/−2)": {"r²SCAN's_level_as_percent_of_HSE06's_gap": 55, "doubt": "Our DFT code warned of this quasiparticle, or it mixes several of r²SCAN's orbitals.", "G₀W₀'s_level_above_its_valence_band_eV": 2.89, "as_percent_of_its_gap": 50, "steps": [{"from_charge": -2, "to_charge": -1, "G₀W₀'s_level_with_the_atoms_held_eV": 1.03, "r²SCAN's_relaxation_energy_eV": 1.84, "change_in_a_larger_supercell_eV": 0.01}]}, "(−2/−4)": {"r²SCAN's_level_as_percent_of_HSE06's_gap": 71, "G₀W₀'s_level_above_its_valence_band_eV": 3.99, "as_percent_of_its_gap": 70, "steps": [{"from_charge": -2, "to_charge": -3, "G₀W₀'s_level_with_the_atoms_held_eV": 5.68, "r²SCAN's_relaxation_energy_eV": 1.0, "change_in_a_larger_supercell_eV": -0.02}, {"from_charge": -4, "to_charge": -3, "G₀W₀'s_level_with_the_atoms_held_eV": 2.16, "change_in_a_larger_supercell_eV": 0.06}]}}}}, "HSE06": {"method": {"name": "HSE06 supercell at one k-point, with the atoms relaxed from where r²SCAN left them after a search in PBEsol, and from the structures that were supplied afterwards, and corrected for its size, with r²SCAN's changes of energy in a larger supercell of 192 atoms", "program": "Our DFT code, after the semilocal runs in VASP 6.6.1, with our own scripts for the search, the relaxations and the size correction", "known_error": "As it's run here, against 33 measured levels of 4d and 5d metals on a site (21 in Si or Ge), this method was 0.12 eV off on average, or 10% of the gap (32% at worst), and mostly too high, where guessing mid-gap is 26% off. Any that it didn't find in the gap (6) count as at its edge. That passed our mark. The tests of the method as it's run here weren't blind: the calculation, and our rules for which values count, were refined after results on those cases had been seen, though nothing was fitted to them."}, "values": {"host_band_gap_eV": 5.53, "stable_charges": [3, 1, 0, -2, -4], "further_charges_may_be_stable": true, "transition_levels": [{"charges": "+3/+1", "above_valence_band_eV": 0.81, "below_conduction_band_eV": 4.72}, {"charges": "+1/0", "above_valence_band_eV": 1.11, "below_conduction_band_eV": 4.42}, {"charges": "0/-2", "above_valence_band_eV": 2.91, "below_conduction_band_eV": 2.62}, {"charges": "-2/-4", "above_valence_band_eV": 4.02, "below_conduction_band_eV": 1.5}]}, "second_code": {"method": "For a random sample, VASP repeated this study in HSE06 with its own PAW files, from the same structures of r²SCAN's and those that were supplied, which it relaxed. It shares the host's gap, the step from the supercell's k-point to the valence-band top, the permittivity and r²SCAN's changes in a larger supercell. It tried only the spins that those structures had, and made no search for a lower state.", "levels_above_valence_band": {"(+3/+1)": {"dft_eV": 0.81, "VASP_eV": 0.78, "difference_as_percent_of_the_gap": -0.4}, "(+1/0)": {"dft_eV": 1.11, "VASP_eV": 1.06, "difference_as_percent_of_the_gap": -0.9}, "(−2/−4)": {"dft_eV": 4.02, "VASP_eV": 4.02, "difference_as_percent_of_the_gap": -0.1}}, "differences": "The charges that come out stable in the supercell, before any doubt of them, are +3, +1, 0, −2, −4 in our DFT code, but +3, +1, 0, −1, −2, −4 in VASP.", "formation_energy_from_the_elements_in_mid_gap": {"dft_eV": 10.39, "VASP_eV": 10.5}}}, "DD-RSH-CAM": {"method": {"name": "DD-RSH-CAM supercell at one k-point, with the atoms relaxed from where r²SCAN left them after a search in PBEsol, and from the structures that were supplied afterwards, and corrected for its size, with r²SCAN's changes of energy in a larger supercell of 192 atoms", "program": "Our DFT code, after the semilocal runs in VASP 6.6.1, with our own scripts for the search, the relaxations and the size correction", "known_error": "As it's run here, against 31 measured levels of 4d and 5d metals on a site (21 in Si or Ge), this method was 0.17 eV off on average, or 13% of the gap (32% at worst), and mostly too high, where guessing mid-gap is 25% off. Any that it didn't find in the gap (6) count as at its edge. That passed our mark. It gave no value for 2 more. The tests of the method as it's run here weren't blind: the calculation, and our rules for which values count, were refined after results on those cases had been seen, though nothing was fitted to them."}, "values": {"host_band_gap_eV": 6.48, "stable_charges": [1, 0, -1, -2, -4], "further_charges_may_be_stable": true, "transition_levels": [{"charges": "+1/0", "above_valence_band_eV": 1.82, "below_conduction_band_eV": 4.66}, {"charges": "0/-1", "above_valence_band_eV": 3.42, "below_conduction_band_eV": 3.06}, {"charges": "-1/-2", "above_valence_band_eV": 3.46, "below_conduction_band_eV": 3.02}, {"charges": "-2/-4", "above_valence_band_eV": 4.63, "below_conduction_band_eV": 1.85}], "capture_of_a_carrier": {"charge_before": -1, "captures": "hole", "zero_phonon_line_eV": 3.42, "relaxation_energy_eV": 1.77, "mean_phonon_energy_meV": 49, "huang_rhys_factor": 36.1, "classical_barrier_to_nonradiative_capture_eV": 0.38, "emission_peak_if_radiative_eV": 1.65, "emission_width_at_300_K_eV": 0.81}}, "second_code": {"method": "For a random sample, VASP repeated this study in DD-RSH-CAM with its own PAW files, from the same structures of r²SCAN's and those that were supplied, which it relaxed. It shares the host's gap, the step from the supercell's k-point to the valence-band top, the permittivity and r²SCAN's changes in a larger supercell. It tried only the spins that those structures had, and made no search for a lower state.", "levels_above_valence_band": {"(+1/0)": {"dft_eV": 1.82, "VASP_eV": 1.8, "difference_as_percent_of_the_gap": -0.4}, "(0/−1)": {"dft_eV": 3.42, "VASP_eV": 3.27, "difference_as_percent_of_the_gap": -2.2}, "(−1/−2)": {"dft_eV": 3.46, "VASP_eV": 3.46, "difference_as_percent_of_the_gap": 0.1}, "(−2/−4)": {"dft_eV": 4.63, "VASP_eV": 4.61, "difference_as_percent_of_the_gap": -0.2}}}}}, "formation_energy_from_the_elements_in_mid_gap": {"about": "The guest comes from its element at 0 K, and any atom that it replaces returns to its own, so no compound limits their chemical potentials. The Fermi level is in the middle of HSE06's gap, and each method has its own lowest charge there. The elements have r²SCAN's structures and magnetic orders in each method, but for weak moments and moves worth under 0.05 eV, and any change that r²SCAN found in a larger supercell is added in each. Unless it's noted otherwise, the r²SCAN and rev-vdW-DF2 values are VASP's, shifted by our DFT code's difference from it on single points in r²SCAN. The HSE06 value comes from the same code and supercells as its levels, with no dispersion forces. The rev-vdW-DF2 value comes from single points in VASP on r²SCAN's structures and spins, at each charge within 0.5 eV of the lowest in r²SCAN. HSE06's and rev-vdW-DF2's formation energies haven't been checked against measurements. HSE06's value rests on elemental Pt and Zr, and a hybrid is poorly suited to a metal with partly filled d bands.", "r²SCAN": {"program": "VASP, shifted towards our DFT code", "charge": 0, "energy_eV": 10.5}, "HSE06": {"program": "our DFT code", "charge": 0, "energy_eV": 10.39, "by_charge_with_fermi_level_at_valence_band_top_eV": {"+3": 7.67, "+1": 9.28, "0": 10.39, "−2": 16.21, "−4": 24.26}}, "rev-vdW-DF2": {"program": "VASP, shifted towards our DFT code", "charge": 0, "energy_eV": 10.12}, "agreement": {"on_the_sign": "they agree", "spread_eV": 0.38, "spread_as_percent_of_the_mean_size": 4}}, "explaining_quantities": {"about": "These are for the first supercell, and the charges that came out stable, except those whose energy is only an estimate. Each functional relaxes from the last one's structure, and stops once it's predicted to gain under 8 meV more (16 in r²SCAN, after its first step), so distances may be a few hundredths of an Å off its own minimum, or still the last one's. One k-point can split bonds that should be equal, by as much as 6% for a soft centre in a narrow gap, and so a splitting of that size doesn't show a real distortion. A guest's move off its site may be false too. Orbitals are Kohn–Sham ones at the supercell's one k-point, which misses the band edges, and count from that functional's own valence-band top with no correction for the cell's charge, so they aren't transition levels. The nearest atoms needn't all be bonded.", "host_band_edges_on_r²SCAN's_structure_with_the_mean_potentials_aligned": {"r²SCAN": {"valence_band_top_eV": 0.0, "conduction_band_bottom_eV": 4.39}, "HSE06": {"valence_band_top_eV": -0.73, "conduction_band_bottom_eV": 4.77}}, "host_static_permittivity_in_r²SCAN_principal_values": [21.9, 27.6, 28.1], "r²SCAN": {"moments_and_shares": "within VASP's atomic spheres", "nearest_atoms_of_the_replaced_atom_Å": {"O": [2.04, 2.13, 2.14, 2.16, 2.16, 2.26, 2.26]}, "by_charge": {"+3": {"nearest_atoms_Å": {"O": [1.93, 1.95, 1.96, 2.03, 2.76]}, "guest_off_its_site_Å": 0.34, "largest_move_of_a_host_atom_Å": 1.51, "the_cell's_moment_μB": 1, "moment_on_the_guest_μB": 0.32, "highest_filled_orbital": {"eV": 0.09, "percent_on_the_guest": 35}, "lowest_empty_orbital": {"eV": 0.48, "percent_on_the_guest": 38}}, "+1": {"no_atom_moved_in_this_functional": true, "nearest_atoms_Å": {"O": [1.94, 2.0, 2.03, 2.07, 2.95]}, "guest_off_its_site_Å": 0.34, "largest_move_of_a_host_atom_Å": 0.37, "the_cell's_moment_μB": 1, "moment_on_the_guest_μB": 0.34, "highest_filled_orbital": {"eV": 0.09, "percent_on_the_guest": 35}, "lowest_empty_orbital": {"eV": 0.67, "percent_on_the_guest": 40}}, "0": {"no_atom_moved_in_this_functional": true, "nearest_atoms_Å": {"O": [2.06, 2.07, 2.09, 2.96]}, "guest_off_its_site_Å": 0.37, "largest_move_of_a_host_atom_Å": 0.35, "the_cell's_moment_μB": 0, "highest_filled_orbital": {"eV": 0.45, "percent_on_the_guest": 44}, "lowest_empty_orbital": {"eV": 3.07, "percent_on_the_guest": 53}}, "-1": {"no_atom_moved_in_this_functional": true, "nearest_atoms_Å": {"O": [2.04, 2.08, 2.08, 2.23, 2.64, 2.83]}, "guest_off_its_site_Å": 0.34, "largest_move_of_a_host_atom_Å": 0.48, "the_cell's_moment_μB": 1, "moment_on_the_guest_μB": 0.62, "highest_filled_orbital": {"eV": 1.33, "percent_on_the_guest": 55}, "lowest_empty_orbital": {"eV": 2.8, "percent_on_the_guest": 66}}, "-2": {"nearest_atoms_Å": {"O": [1.98, 2.0, 2.04, 2.05, 2.89, 2.96], "Zr": [2.87]}, "guest_off_its_site_Å": 0.88, "largest_move_of_a_host_atom_Å": 0.46, "the_cell's_moment_μB": 0, "highest_filled_orbital": {"eV": 0.91, "percent_on_the_guest": 67}, "lowest_empty_orbital": {"eV": 4.04, "percent_on_the_guest": 46}}, "-4": {"nearest_atoms_Å": {"O": [2.03, 2.37, 2.75], "Zr": [2.6, 2.71, 2.93]}, "guest_off_its_site_Å": 1.26, "largest_move_of_a_host_atom_Å": 0.73, "the_cell's_moment_μB": 0, "highest_filled_orbital": {"eV": 1.59, "percent_on_the_guest": 56}, "lowest_empty_orbital": {"eV": 4.45, "percent_on_the_guest": 2}}}}, "HSE06": {"moments_and_shares": "Hirshfeld's and Voronoi's, in our DFT code", "nearest_atoms_of_the_replaced_atom_Å": {"O": [2.04, 2.13, 2.13, 2.15, 2.16, 2.26, 2.29]}, "by_charge": {"+3": {"nearest_atoms_Å": {"O": [1.91, 1.95, 1.96, 2.0, 2.77]}, "guest_off_its_site_Å": 0.33, "largest_move_of_a_host_atom_Å": 1.49, "the_cell's_moment_μB": 1, "moment_on_the_guest_μB": 0.26, "highest_filled_orbital": {"eV": 0.03, "percent_on_the_guest": 24}, "lowest_empty_orbital": {"eV": 1.74, "percent_on_the_guest": 24}}, "+1": {"nearest_atoms_Å": {"O": [1.92, 1.98, 2.06, 3.0]}, "guest_off_its_site_Å": 0.36, "largest_move_of_a_host_atom_Å": 0.38, "the_cell's_moment_μB": 1, "moment_on_the_guest_μB": 0.28, "highest_filled_orbital": {"eV": 0.07, "percent_on_the_guest": 26}, "lowest_empty_orbital": {"percent_on_the_guest": 26}}, "0": {"nearest_atoms_Å": {"O": [1.98, 1.98, 2.06, 2.06, 2.07, 3.0]}, "guest_off_its_site_Å": 0.36, "largest_move_of_a_host_atom_Å": 0.37, "the_cell's_moment_μB": 0, "highest_filled_orbital": {"eV": 0.39, "percent_on_the_guest": 32}, "lowest_empty_orbital": {"eV": 4.54, "percent_on_the_guest": 43}}, "-2": {"nearest_atoms_Å": {"O": [1.97, 2.04, 2.93, 2.95], "Zr": [2.86]}, "guest_off_its_site_Å": 0.91, "largest_move_of_a_host_atom_Å": 0.46, "the_cell's_moment_μB": 0, "highest_filled_orbital": {"eV": 0.94, "percent_on_the_guest": 57}, "lowest_empty_orbital": {"eV": 5.44, "percent_on_the_guest": 26}}, "-4": {"nearest_atoms_Å": {"O": [2.39, 2.78], "Zr": [2.58, 2.72, 2.92]}, "guest_off_its_site_Å": 1.28, "largest_move_of_a_host_atom_Å": 0.72, "the_cell's_moment_μB": 0, "highest_filled_orbital": {"eV": 1.85, "percent_on_the_guest": 48}, "lowest_empty_orbital": {"eV": 5.59, "percent_on_the_guest": 1}}}}, "DD-RSH-CAM": {"moments_and_shares": "Hirshfeld's and Voronoi's, in our DFT code", "nearest_atoms_of_the_replaced_atom_Å": {"O": [2.04, 2.12, 2.12, 2.13, 2.17, 2.26, 2.32]}, "by_charge": {"+3": {"is_settled": false, "nearest_atoms_Å": {"O": [1.94, 1.94, 1.96, 1.98, 2.77]}, "guest_off_its_site_Å": 0.32, "largest_move_of_a_host_atom_Å": 1.46, "the_cell's_moment_μB": 1, "moment_on_the_guest_μB": 0.11, "highest_filled_orbital": {"eV": -0.01, "percent_on_the_guest": 20}, "lowest_empty_orbital": {"eV": 3.33, "percent_on_the_guest": 10}}, "+1": {"nearest_atoms_Å": {"O": [1.96, 1.96, 1.98, 1.98, 2.05, 3.04]}, "guest_off_its_site_Å": 0.39, "largest_move_of_a_host_atom_Å": 0.36, "the_cell's_moment_μB": 1, "moment_on_the_guest_μB": 0.11, "highest_filled_orbital": {"eV": 0.05, "percent_on_the_guest": 24}, "lowest_empty_orbital": {"eV": 3.59, "percent_on_the_guest": 11}}, "0": {"nearest_atoms_Å": {"O": [1.98, 2.0, 2.05, 2.06, 2.06, 3.04]}, "guest_off_its_site_Å": 0.35, "largest_move_of_a_host_atom_Å": 0.39, "the_cell's_moment_μB": 0, "highest_filled_orbital": {"eV": 0.29, "percent_on_the_guest": 29}, "lowest_empty_orbital": {"eV": 5.6, "percent_on_the_guest": 41}}, "-1": {"nearest_atoms_Å": {"O": [2.06, 2.07, 2.21, 2.6, 2.88]}, "guest_off_its_site_Å": 0.3, "largest_move_of_a_host_atom_Å": 0.43, "the_cell's_moment_μB": 1, "moment_on_the_guest_μB": 0.68, "highest_filled_orbital": {"eV": 1.27, "percent_on_the_guest": 43}, "lowest_empty_orbital": {"eV": 5.23, "percent_on_the_guest": 58}}, "-2": {"nearest_atoms_Å": {"O": [1.96, 2.06, 2.94, 2.97], "Zr": [2.87]}, "guest_off_its_site_Å": 0.92, "largest_move_of_a_host_atom_Å": 0.45, "the_cell's_moment_μB": 0, "highest_filled_orbital": {"eV": 0.94, "percent_on_the_guest": 59}, "lowest_empty_orbital": {"eV": 6.44, "percent_on_the_guest": 22}}, "-4": {"nearest_atoms_Å": {"O": [2.43, 2.79], "Zr": [2.58, 2.74, 2.95]}, "guest_off_its_site_Å": 1.27, "largest_move_of_a_host_atom_Å": 0.72, "the_cell's_moment_μB": 0, "highest_filled_orbital": {"eV": 2.07, "percent_on_the_guest": 50}, "lowest_empty_orbital": {"eV": 6.53, "percent_on_the_guest": 2}}}}}, "structure": {"host": {"relaxed_in": "r²SCAN", "relaxed_by": "our DFT code", "cell": {"a": 5.286, "b": 5.072, "c": 5.097}, "sites": [["Zr", "4a", 0.0306, 0.2335, 0], ["O", "4a", 0.1342, 0.4323, 0.3583], ["O", "4a", 0.2294, 0.9637, 0.7512]], "starting_structure": "a calculated one from the Materials Project"}, "defect_in_r²SCAN": {"supercell_vectors_Å": [[10.572, 0.0, 0.0], [5.286, -10.144, 0.0], [5.286, 0.0, -10.195]], "the_16_nearest_atoms_from_the_guest_by_charge_Å": {"+3": [["O", -0.95, 1.48, -0.8], ["O", -0.47, -1.01, -1.6], ["O", 0.48, 0.84, 1.7], ["O", 1.61, 0.75, -0.94], ["O", 1.15, -1.45, 0.81], ["O", -1.44, -1.07, 0.95], ["O", -1.89, -1.25, -1.58], ["O", -2.22, 1.58, 1.61], ["Zr", 2.32, -0.18, 2.29], ["Zr", -0.43, -2.52, 2.25], ["Zr", -0.47, 2.6, 2.31], ["Zr", 2.56, 2.54, -0.26], ["Zr", 2.28, -0.08, -2.85], ["O", 0.49, 0.87, -3.55], ["O", 3.12, 1.51, 1.52], ["Zr", 2.66, -2.7, -0.14]], "+1": [["O", -1.03, 1.39, -0.88], ["O", 0.25, 0.93, 1.74], ["O", 1.57, 0.92, -0.85], ["O", 1.05, -1.37, 1.04], ["O", 0.6, -1.28, -1.46], ["O", -1.52, -1.03, 0.94], ["O", -2.08, -1.29, -1.64], ["Zr", 2.14, -0.05, 2.39], ["O", -2.34, 1.66, 1.64], ["Zr", -0.58, -2.43, 2.31], ["Zr", 2.04, -0.08, -2.76], ["Zr", 2.42, -2.5, -0.19], ["Zr", 2.41, 2.68, -0.19], ["O", 0.31, 0.94, -3.51], ["Zr", -0.6, 2.71, 2.39], ["Zr", -0.65, -2.43, -2.75]], "0": [["O", 1.55, 0.93, -0.89], ["O", 0.22, 0.94, 1.76], ["O", 1.03, -1.39, 1.04], ["O", -1.06, 1.53, -0.9], ["O", -1.54, -1.03, 0.93], ["O", 0.63, -1.31, -1.5], ["O", -2.08, -1.29, -1.67], ["Zr", 2.1, -0.04, 2.35], ["O", -2.37, 1.67, 1.63], ["Zr", -0.59, -2.43, 2.29], ["Zr", 2.38, -2.47, -0.25], ["Zr", 2.01, -0.08, -2.79], ["Zr", 2.39, 2.69, -0.23], ["Zr", -0.62, 2.71, 2.36], ["O", 0.28, 0.94, -3.55], ["O", 2.92, 1.65, 1.59]], "-1": [["O", -0.99, 1.51, -0.91], ["O", 1.6, 0.82, -0.96], ["O", 1.09, -1.47, 0.97], ["O", -1.51, -1.08, 0.94], ["O", 0.38, 0.8, 2.05], ["O", 1.08, -1.74, -1.65], ["O", -1.86, -1.34, -1.67], ["O", -2.25, 1.58, 1.63], ["Zr", 2.22, -0.17, 2.32], ["Zr", -0.46, -2.5, 2.23], ["Zr", -0.5, 2.59, 2.35], ["Zr", 2.14, -0.23, -2.81], ["Zr", 2.5, 2.54, -0.26], ["Zr", 2.51, -2.54, -0.31], ["O", 0.41, 0.81, -3.56], ["O", 3.03, 1.53, 1.57]], "-2": [["O", -0.9, 1.76, 0.16], ["O", 1.76, 0.95, 0.09], ["O", 1.14, -1.63, -0.42], ["O", -1.69, -1.09, -0.43], ["Zr", 2.31, -0.07, -1.71], ["O", -1.51, -1.13, 2.19], ["O", 0.65, 1.12, -2.67], ["Zr", -0.35, -2.42, -1.7], ["O", 1.31, -1.54, 2.25], ["Zr", -0.32, 2.64, -1.68], ["O", 0.52, 0.9, 3.16], ["O", -1.39, -1.02, -2.97], ["Zr", -3.0, -0.05, -1.71], ["O", 1.23, -1.39, -2.97], ["O", -2.09, 1.66, -2.37], ["O", -0.9, -3.45, 0.12]], "-4": [["O", -0.41, -0.18, 1.97], ["O", 0.92, 0.45, -1.76], ["O", -1.76, 0.79, -1.37], ["Zr", 1.87, 1.76, -0.4], ["Zr", 1.53, -0.94, 2.04], ["O", 0.59, -2.53, 0.92], ["Zr", -1.04, 1.77, 2.08], ["O", 2.47, 0.84, 1.48], ["O", 0.55, 2.88, 0.84], ["O", -2.22, -1.96, 0.8], ["O", 0.48, -2.38, -1.88], ["O", -2.84, 0.83, 1.36], ["O", 0.26, 2.92, -1.73], ["Zr", -0.97, 1.68, -2.96], ["Zr", 1.54, -0.95, -3.13], ["O", -2.44, -2.07, -1.91]]}}}, "notes": {"on all the methods": ["Charges from +3 to −4 were calculated, in a supercell of 96 atoms whose images lie 10.6 Å apart. There, at one mean-value k-point, away from Γ, VASP relaxed 142 defect structures with PBEsol, and then, with r²SCAN, the best at each charge that the defect held. A relaxation stops, often at its first step in the second functional, once it is predicted to gain under 4 meV more in the first or 8 meV in the second (16 after its first step), and that gain is counted. One that runs out of steps may have up to 50 meV left. The size correction (after Kumagai and Oba) uses a static permittivity of 22 to 28 by axis. Of the structures in PBEsol, 64 began from random distortions, at charges of +2, +1, 0, −1, −2 and −4. Where PBEsol left other forms near the best there, the lowest few were relaxed in r²SCAN too. Last, 13 in PBEsol began from the best structure of a nearby charge. That stage found no clearly lower state that is counted. Since the first supercell's size can decide between close structures, two more of them, at charges of +2 and −2, were relaxed in r²SCAN in a larger one too. No clearly lower state came of that. After all that, two more structures were supplied, since other runs of ours suggested a lower state or a further stable charge. At +3 and +2 there were two that we had relaxed from the same defect's structure in a like crystal. Each was relaxed in r²SCAN in the first supercell and, if it was sound there, in the larger one, which decides. At +3 it gave the only state that the defect holds by itself in r²SCAN. At +2 it gave no clearly lower state that is counted in r²SCAN. This study's search in PBEsol hadn't reached +3. No such find was supplied at other charges, whose changes in the larger supercell stay as they were.", "An electron that might trap itself beside it wasn't sought.", "Only the nearest neighbours are listed, so longer bonds may be left out.", "Every value leaves out spin–orbit coupling, which in r²SCAN hardly changes the host's gap. It is strong in the 5d shell of Pt, so any level or spin that involves that shell is less sure.", "The host was relaxed with its symmetry kept. On a coarser k-mesh that both codes took, VASP's gap with the supercell's PAW files differs from our DFT code's in HSE06 by +0.004 eV (+0.1%), and in DD-RSH-CAM by +0.013 eV (+0.2%).", "DD-RSH-CAM's share of exact exchange comes from the electronic permittivity in r²SCAN, and wasn't made self-consistent. Fitted to the screening in the random-phase approximation on r²SCAN's bands, its inverse range is 1.49 Å⁻¹.", "The search can still miss a lower structure. In 91 settled defects of a random sample, twelve further random starting structures at each charge that they held lowered the least energy at some Fermi level by over 0.1 eV in 11, in r²SCAN's first supercell. The median of those falls was 0.4 eV (17% of the gap), and the largest 1.9 eV. Counting unstable charges too, 27 of 424 states fell by over 0.1 eV. This record's values include no such further random structures.", "To scale any error here, 0.1 eV is 1.8% of this crystal's gap in HSE06. The tests and other runs of ours that the methods' notes cite mostly used earlier builds of the programs."], "on r²SCAN": ["Aligned by the mean electrostatic potential, HSE06's valence-band top lies 0.73 eV below r²SCAN's, and its conduction-band bottom 0.38 eV above r²SCAN's, whose gap is 4.39 eV with the supercell's settings. Unless it is said below, a deep level stays put while those edges move, so its depth changes by that edge's shift.", "With r²SCAN, VASP also relaxed the states that are stable or nearly so in a larger supercell, of 192 atoms whose images lie 14.4 Å apart, and corrected them likewise. That changed their energies by +0.16 eV at +3, +0.08 eV at +2, +0.02 eV at +1, +0.01 eV at 0, −0.01 eV at −1, +0.01 eV at −2, −0.01 eV at −3 and +0.05 eV at −4. The results include those changes, while the structures and the relaxation that follows a capture are the first cell's. Any other charge takes the change of the nearest one that was repeated. Counting from the valence-band top, the first cell alone gave (+3/+1) at 0.75 eV; (+1/0) at 1.23 eV; (0/−1) at 2.86 eV; (−1/−2) at 3.03 eV; (−2/−4) at 3.89 eV.", "The level (+3/+1) takes more than one electron at once, but there the charge +2 lies 0.02 eV higher, so near that a negative U isn't shown. The level (−2/−4) takes more than one electron at once (negative U), and there the charge −3 lies 0.55 eV higher.", "At a charge of +1, with one unpaired electron and 75% of the atoms' spin on one O and one Pt, it has 6 O at 1.94 to 2.07 Å, where Zr had 7 O at 2.04 to 2.27 Å (of which 1 O is now 2.95 Å away), and lies 0.3 Å off the site. At a charge of −2, it has 4 O at 1.98 to 2.05 Å, where Zr had 7 O at 2.04 to 2.27 Å (of which 3 O are now 2.89 to 3.32 Å away), and lies 0.9 Å off the site. At a charge of +3, with one unpaired electron and 69% of the atoms' spin on one O and one Pt, it has 6 O at 1.93 to 2.03 Å, where Zr had 7 O at 2.04 to 2.27 Å (of which 1 O is now 2.76 Å away), and lies 0.3 Å off the site, and one O atom has moved 1.5 Å off its site, and two O have formed a bond of 1.44 Å.", "At a charge of −1 the defect can capture a hole from the valence-band top, which frees 2.85 eV. The atoms then move, by 4.0 amu^½ Å in mass-weighted distance, and give 1.35 eV to phonons, so the emission peaks at 1.50 eV. Of that relaxation, 0.28 eV is the correction for the cell's size, mostly for the ions' polarisation beyond it. The motion and its forces are only those within the cell. By the forces that set off that motion, the phonons' mean energy is 43 meV, and so the Huang–Rhys factor is 31. That makes the band 0.57 eV wide at half its height in the cold, and 0.69 eV at 300 K. The two states' parabolas cross 0.42 eV up, which is the classical barrier to capture without light. Any error in HSE06's gap passes into these energies. Stiff modes rule the phonons' mean energy, so the Huang–Rhys factor is a lower bound. This isn't the light of a transition within Pt's own d or f shells, which wasn't calculated. The hole is taken from its band's edge, though by this method it first traps itself in this crystal, by 0.52 eV, which would lower the zero-phonon line by as much. In our tests of an earlier version of this method in GaN, emission peaks were 0.15 to 0.9 eV too low, or 4 to 26% of its gap.", "Where Pt has a partly filled d or f shell, its levels are less sure, since r²SCAN misplaces such a shell. The study stops at a charge of +3, though the defect may have more electrons to lose. So a level may be missing, and the formation energy too high where the Fermi level is low.", "O₂ is taken as no richer than at 1000 K and 1 bar, and all else is at 0 K. With the Fermi level less than 0.36 eV above the valence-band top, or less than 1.80 eV below the conduction-band bottom, its energy is below zero, so it would form until it had pushed the Fermi level back.", "The level (+3/+1) lies inside r²SCAN's own valence band, and would leave the gap if it moved with that edge to HSE06's. The charge −1 is stable by only 0.10 eV, which is within this method's error, so it may not be stable at all. Its structure at a charge of −4 isn't described here, and may differ by bonds that are broken or made. HSE06 often makes so wide a gap too narrow, by a few tenths of an eV or, in the widest, by over 2 eV, so levels may lie further from one edge or both than is given, and one just inside the true gap may be missed. The edges' error also passes into the formation energies of charged states, and of those with a shallow or localised carrier.", "At a charge of +3, some of the holes are in a bond between the host's own O atoms. In r²SCAN the lowest such bond that we found in the perfect crystal, calculated likewise, has its own level (+2/0) 0.56 eV above the valence-band top. To move two of the defect's holes into one far away would cost 0.24 eV at +3.", "The chemical potentials rest on energies at 0 K in r²SCAN, by our DFT code, of the elements, the host and any competing phases, each relaxed within its symmetry and searched for lower magnetic states in small cells. Those phases were picked from lists of known and predicted crystals by earlier calculations and learned potentials' estimates, so one may have been missed. Unmeasured cells that seem to be only the host with a little of the guest weren't counted."], "on HSE06": ["Our DFT code then relaxed the perfect cell and nine of the defect's structures in HSE06, on the same lattice. The perfect cell's atoms moved by up to 0.02 Å, which gained 0.05 eV, and the defect's structures were given the same moves beforehand. The valence-band top and the gap of 5.53 eV are HSE06's by our DFT code for the crystal's own cell, whose atoms were relaxed likewise, but on a k-mesh and with its symmetry kept. That widened the gap by 0.03 eV.", "At each structure's end our DFT code searched for a lower electronic state, with the net spin free. The atoms were held in that search, so it can miss a state that is lower only once they have moved. For the states that count it found none more than 0.03 eV lower.", "Last, this hybrid relaxed the defect straight from each supplied structure. At +3 that gave the state that counts, whose gain on relaxing is from there. At +2 that gave no clearly lower state that is counted.", "With r²SCAN, VASP also relaxed the states that are stable or nearly so in a larger supercell, of 192 atoms whose images lie 14.4 Å apart, and corrected them likewise. That changed their energies by +0.16 eV at +3, +0.08 eV at +2, +0.02 eV at +1, +0.01 eV at 0, −0.01 eV at −1, +0.01 eV at −2, −0.01 eV at −3 and +0.05 eV at −4. HSE06 wasn't run in that cell, and its energies at those charges are given the same changes. Any other charge takes the change of the nearest one that was repeated.", "As the Fermi level rises through the gap, the defect's charge goes from +3 to +1, then 0, then −2, then −4. (+3/+1) lies 0.81 eV above the valence-band top and 4.72 eV below the conduction-band bottom. It takes more than one electron at once (negative U), and there the charge +2 lies 0.47 eV higher. (+1/0) lies 1.11 eV above the valence-band top and 4.42 eV below the conduction-band bottom. (0/−2) lies 2.91 eV above the valence-band top and 2.62 eV below the conduction-band bottom. It takes more than one electron at once, but there the charge −1 lies 0.01 eV higher, so near that a negative U isn't shown. (−2/−4) lies 4.02 eV above the valence-band top and 1.50 eV below the conduction-band bottom. It takes more than one electron at once (negative U), and there the charge −3 lies 0.34 eV higher.", "Counting from the valence-band top, the study from r²SCAN's energies, in HSE06's gap of 5.50 eV on r²SCAN's structure, has (+3/+1) at 0.68 eV; (+1/0) at 1.22 eV; (0/−1) at 2.85 eV; (−1/−2) at 3.05 eV; (−2/−4) at 3.91 eV.", "At a charge of 0, it has 6 O at 1.98 to 2.07 Å, where Zr had 7 O at 2.04 to 2.29 Å (of which 1 O is now 3.00 Å away), and lies 0.4 Å off the site. At a charge of +1, with one unpaired electron and 85% of the atoms' spin on one O and one Pt, it has 6 O at 1.92 to 2.06 Å, where Zr had 7 O at 2.04 to 2.29 Å (of which 1 O is now 3.00 Å away), and lies 0.4 Å off the site. At a charge of −2, it has 4 O at 1.97 to 2.04 Å, where Zr had 7 O at 2.04 to 2.29 Å (of which 3 O are now 2.95 to 3.35 Å away), and lies 0.9 Å off the site.", "The defect's own relaxation in HSE06 gained 0.09 eV at +3, 0.09 eV at +2, 0.08 eV at +1, 0.03 eV at 0, 0.02 eV at −1, 0.03 eV at −2, 0.30 eV at −3 and 0.04 eV at −4.", "The following capture's numbers are only for information, and aren't settled, since one of its two states isn't counted as stable. At a charge of −2 the defect can capture a hole from the valence-band top, which frees 2.90 eV. The atoms then move, by 16.3 amu^½ Å in mass-weighted distance, and give 1.95 eV to phonons, so the emission peaks at 0.95 eV. Of that relaxation, 0.29 eV is the correction for the cell's size, mostly for the ions' polarisation beyond it. The motion and its forces are only those within the cell. Any error in HSE06's gap passes into these energies. So this capture's relaxation probably includes a step from one well to another, which one pair of parabolas doesn't describe, and no phonon energy, Huang–Rhys factor, barrier or width is given. This capture is at the level (−1/−2), 2.90 eV above the valence-band top and 2.63 eV below the conduction-band bottom. That isn't among the levels above, since the state at a charge of −1 misses being stable by 0.01 eV where it comes nearest.", "Where Pt has a partly filled d or f shell, its levels are less sure, since its starting structures and spins come mostly from semilocal functionals, and a hybrid too can misplace such a shell. The study stops at a charge of +3, though the defect may have more electrons to lose. So a level may be missing where the Fermi level is low.", "HSE06 often makes so wide a gap too narrow, by a few tenths of an eV or, in the widest, by over 2 eV, so levels may lie further from one edge or both than is given, and one just inside the true gap may be missed.", "The search can miss holes that are trapped on separate anions, and the hybrid was given a further start for them only where its notes say so, on one choice of atoms. So a state with several holes may lie lower than any here, by some tenths of an eV or more, which would move or add levels on the valence band's side.", "At a charge of +3, some of the holes are in a bond between the host's own O atoms. In HSE06 the lowest such bond that we found in the perfect crystal, calculated likewise, has its own level (+2/0) 0.73 eV above the valence-band top. To move two of the defect's holes into one far away would cost 0.16 eV at +3."], "on DD-RSH-CAM": ["Our DFT code then relaxed the perfect cell and nine of the defect's structures in DD-RSH-CAM, on the same lattice. The perfect cell's atoms moved by up to 0.06 Å, which gained 0.20 eV, and the defect's structures were given the same moves beforehand. The valence-band top and the gap of 6.48 eV are DD-RSH-CAM's by our DFT code for the crystal's own cell, whose atoms were relaxed likewise, but on a k-mesh and with its symmetry kept. That widened the gap by 0.08 eV. DD-RSH-CAM's share of exact exchange falls from 100% at short range to 20% at long range, which is the inverse of the crystal's electronic permittivity, and is half way between at 0.3 Å. Where a band edge is made of d levels whose shell isn't full, DD-RSH-CAM's gap can be far too wide: by 1 to 3 eV in the monoxides from MnO to NiO (Liu et al., 2020, J. Phys.: Condens. Matter 32, 015502). In our tests it is 0.7 eV too wide in TiO₂, whose shell is empty, and in LiCoO₂, whose cobalt has no moment, it is 6.5 eV where HSE06 gives 4.2.", "At a charge of +3, some of the holes are in a bond between the host's own O atoms. In DD-RSH-CAM the lowest such bond that we found in the perfect crystal, calculated likewise, has its own level (+2/0) 1.41 eV above the valence-band top. The defect's state in DD-RSH-CAM lies only 0.12 eV lower than it would with such holes in such bonds far away, so they are taken as the host's, and that method counts no charge from +3 up. Whether a charge more positive than +1 is stable isn't known.", "At each structure's end our DFT code searched for a lower electronic state, with the net spin free. The atoms were held in that search, so it can miss a state that is lower only once they have moved. For the states that count it found none more than 0.03 eV lower.", "Last, this hybrid relaxed the defect straight from each supplied structure. At +3 that gave the state that counts, whose gain on relaxing is from there. At +2 that gave no clearly lower state that is counted.", "With r²SCAN, VASP also relaxed the states that are stable or nearly so in a larger supercell, of 192 atoms whose images lie 14.4 Å apart, and corrected them likewise. That changed their energies by +0.16 eV at +3, +0.08 eV at +2, +0.02 eV at +1, +0.01 eV at 0, −0.01 eV at −1, +0.01 eV at −2, −0.01 eV at −3 and +0.05 eV at −4. DD-RSH-CAM wasn't run in that cell, and its energies at those charges are given the same changes. Any other charge takes the change of the nearest one that was repeated.", "As the Fermi level rises through the gap, the defect's charge seems to go from +3 to +1, then 0, then −1, then −2, then −4. (+3/+1) isn't settled, and came out 1.47 eV above the valence-band top and 5.01 eV below the conduction-band bottom. It takes more than one electron at once (negative U), and there the charge +2 lies 0.43 eV higher. (+1/0) lies 1.82 eV above the valence-band top and 4.66 eV below the conduction-band bottom. (0/−1) lies 3.42 eV above the valence-band top and 3.06 eV below the conduction-band bottom. (−1/−2) lies 3.46 eV above the valence-band top and 3.02 eV below the conduction-band bottom. (−2/−4) lies 4.63 eV above the valence-band top and 1.85 eV below the conduction-band bottom. It takes more than one electron at once (negative U), and there the charge −3 lies 0.26 eV higher.", "Counting from the valence-band top, the study from r²SCAN's energies, in HSE06's gap of 5.5 eV, has (+3/+1) at 0.68 eV; (+1/0) at 1.22 eV; (0/−1) at 2.85 eV; (−1/−2) at 3.05 eV; (−2/−4) at 3.91 eV. That puts (+3/+1) 4.82 eV, (+1/0) 4.27 eV, (0/−1) 2.65 eV, (−1/−2) 2.45 eV and (−2/−4) 1.59 eV below HSE06's conduction-band bottom.", "At a charge of 0, it has 6 O at 1.98 to 2.06 Å, where Zr had 7 O at 2.03 to 2.33 Å (of which 1 O is now 3.04 Å away), and lies 0.3 Å off the site. At a charge of +1, with one unpaired electron and 80% of the atoms' spin on one O, it has 6 O at 1.96 to 2.05 Å, where Zr had 7 O at 2.03 to 2.33 Å (of which 1 O is now 3.04 Å away), and lies 0.4 Å off the site. At a charge of −2, it has 4 O at 1.96 to 2.06 Å, where Zr had 7 O at 2.03 to 2.33 Å (of which 3 O are now 2.97 to 3.32 Å away), and lies 0.9 Å off the site.", "The defect's own relaxation in DD-RSH-CAM gained 0.28 eV at +3, 0.51 eV at +2, 0.26 eV at +1, 0.07 eV at 0, 0.06 eV at −1, 0.11 eV at −2, 0.45 eV at −3 and 0.13 eV at −4.", "At a charge of −1 the defect can capture a hole from the valence-band top, which frees 3.42 eV. The atoms then move, by 4.1 amu^½ Å in mass-weighted distance, and give 1.77 eV to phonons, so the emission peaks at 1.65 eV. Of that relaxation, 0.30 eV is the correction for the cell's size, mostly for the ions' polarisation beyond it. The motion and its forces are only those within the cell. By the forces that set off that motion, the phonons' mean energy is 49 meV, and so the Huang–Rhys factor is 36. That makes the band 0.69 eV wide at half its height in the cold, and 0.81 eV at 300 K. The two states' parabolas cross 0.38 eV up, which is the classical barrier to capture without light. Any error in DD-RSH-CAM's gap passes into these energies. Stiff modes rule the phonons' mean energy, so the Huang–Rhys factor is a lower bound. This isn't the light of a transition within Pt's own d or f shells, which wasn't calculated. This hybrid's light, as it's calculated here, wasn't checked against measurement.", "Where Pt has a partly filled d or f shell, its levels are less sure, since its starting structures and spins come mostly from semilocal functionals, and a hybrid too can misplace such a shell. The study stops at a charge of +3, though the defect may have more electrons to lose. So a level may be missing where the Fermi level is low.", "The charge −1 is stable by only 0.02 eV, which is within this method's error, so it may not be stable at all.", "The search can miss holes that are trapped on separate anions, and the hybrid was given a further start for them only where its notes say so, on one choice of atoms. So a state with several holes may lie lower than any here, by some tenths of an eV or more, which would move or add levels on the valence band's side."]}, "run_times": ["HSE06 single point, with a search for lower states, in our DFT code, 2 runs (96 atoms): 512 to 3,410 s each on 8 vCPUs (AMD EPYC, Intel Xeon).", "HSE06 relaxation, with a search for lower states, in our DFT code, 8 runs (96 atoms): 405 to 5,935 s each on 8 vCPUs (AMD EPYC, Intel Xeon).", "HSE06 band edges of the host in our DFT code (12 atoms): 16 s on 16 vCPUs (AMD EPYC).", "HSE06 relaxation of the host's own cell in our DFT code (12 atoms): 37 s on 8 vCPUs (AMD EPYC).", "HSE06 band edges of the host in our DFT code (12 atoms): 73 s on 8 vCPUs (Intel Xeon).", "DD-RSH-CAM single point, with a search for lower states, in our DFT code, 2 runs (96 atoms): 476 to 825 s each on 8 vCPUs (AMD EPYC, Intel Xeon).", "DD-RSH-CAM relaxation, with a search for lower states, in our DFT code, 8 runs (96 atoms): 855 to 6,140 s each on 8 vCPUs (AMD EPYC, Intel Xeon).", "DD-RSH-CAM band edges of the host in our DFT code (12 atoms): 26 s on 16 vCPUs (AMD EPYC).", "DD-RSH-CAM relaxation of the host's own cell in our DFT code (12 atoms): 79 s on 8 vCPUs (AMD EPYC).", "DD-RSH-CAM band edges of the host in our DFT code (12 atoms): 36 s on 8 vCPUs (AMD EPYC).", "HSE06 relaxation, with a search for lower states, in our DFT code, 2 runs (96 atoms): 23 to 33 s each on one H100.", "DD-RSH-CAM relaxation, with a search for lower states, in our DFT code, 2 runs (96 atoms): 55 to 59 s each on one H100.", "HSE06 single point of a reference in our DFT code, 2 runs (1 to 2 atoms): 17 to 41 s each on 8 vCPUs (AMD EPYC).", "r²SCAN single point, with a search for lower states, in our DFT code, 7 runs (96 atoms): 70 to 245 s each on 8 vCPUs (AMD EPYC, Intel Xeon).", "r²SCAN single point of a reference in our DFT code, 2 runs (1 to 2 atoms): 3 to 8 s each on 8 vCPUs (AMD EPYC).", "G₀W₀ of the host in our DFT code (12 atoms): 21 s on 16 vCPUs (Intel Xeon).", "G₀W₀ of a doped supercell in our DFT code, 3 runs (96 atoms): 184 to 208 s each on 16 vCPUs (Intel Xeon)."]}